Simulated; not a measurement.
{"material": "amorphous SiO₂/largely crystalline HfO₂ with an oxide layer of 75% Ta and 25% Y", "family": "dipole layers between amorphous silica and largely crystalline hafnia", "design": {"dopant": "Ta", "codopant": "Y", "share": 25}, "added_cations_1e14_per_cm2": {"Ta": 5.44, "Y": 1.81}, "method": "Learned potentials made this structure. NEP89 quenched the two films, and PET-MAD relaxed them, and then, with every mass set to 25 u, melted the middle of the stack at 5000 K, held it at 3200 K for 4.5 ps, cooled it to 1400 K in 9 ps and then to 100 K, and relaxed it. r²SCAN at 500 eV (PAW, Γ point, dipole correction) then relaxed it for up to 12 steps, towards 0.12 eV/Å. Atoms tagged 0 stayed where the potentials put them, and those tagged 2 moved as one body. The undoped stacks' and crystalline oxides' values were calculated beforehand in the DFT code, with the same PAW files. A threshold shift is the vacuum step of a blank, which is the same stack with a layer of HfO₂, less this stack's.", "check_against_measurements": "This method missed its check: for six elements, differences between mean shifts were 0.32 V off, where 0.25 was allowed and predicting no change gives 0.44. That supports a large change's direction, and not its size. The other quantities are unchecked. Measured with Y alone, in other stacks: −0.14 V for 0.1 nm of its oxide, and −0.22 V for 0.7 nm (Zheng et al., IEEE Transactions on Electron Devices, 2022).", "limits": "There is no silicon channel, gate metal or fixed charge, and the layer was put at the interface by hand. The potentials have no explicit long-range electrostatics. PET-MAD's energies favour large dipoles more than r²SCAN's do, so it probably exaggerates differences between layers. The slab's free faces can set its gap. The melt's height is fixed by an assumed volume for each oxide, which the added thickness mostly repeats.", "note": "This is one small glass. Its step scatters from glass to glass by 0.6 to 1.2 V, depending on the layer, so only the mean of many is a prediction. A state's shares are as the DFT code divides it among the atoms, and another division would give other shares.", "zero_of_the_shifts": "The blank only adds HfO₂ to HfO₂, which should shift nothing, yet its vacuum step lies 0.26 ± 0.05 V from that of the stack with no layer, for an unknown cause. So the zero of these shifts is unsure by about that much, and those from the blank were mostly more negative than the measured ones. This layer's mean shift is negative from the blank and positive from the stack with no layer, so the calculation doesn't show which way it moves a threshold.", "threshold_shift_of_all_cells_V": {"mean": -0.207, "standard_error": 0.069, "cells": 126, "mean_from_the_stack_with_no_layer": 0.056}, "r2SCAN": {"vacuum_step_hafnia_less_silica_eV": -1.189, "slab_gap_eV": 3.295, "highest_filled_state_shares": {"Si": 0.0, "O": 0.95, "Hf": 0.05, "Ta": 0.0, "Y": 0.0}, "lowest_empty_state_shares": {"Si": 0.0, "O": 0.41, "Hf": 0.42, "Ta": 0.17, "Y": 0.0}, "threshold_shift_V": 0.029, "largest_force_left_eV_per_angstrom": 0.369, "dopants": {"Ta": {"effective_coordination_number": 5.92, "oxygen_bond_angstrom": 1.989, "share_of_its_oxygens_on_Si": 0.18, "share_of_its_oxygens_on_Hf": 0.79}, "Y": {"effective_coordination_number": 6.56, "oxygen_bond_angstrom": 2.318, "share_of_its_oxygens_on_Si": 0.5, "share_of_its_oxygens_on_Hf": 0.67}}, "Si_O_Si_bridges": 42, "oxygens_on_one_Si": 12, "O_O_bonds": 0}, "structure_from_the_learned_potentials": {"cell_angstrom": [10.5, 10.5, 30.0], "elements": "Si Si O O Si O Si O Si Si O O O O O O Si O O Si O O Si O O O O O Si O O O O Si O O Si Si O O Si O Si Si O O Si Si O O O O O O Si O O O O O O O Si O O Si O Si Si O O Si O O O O O O Hf O Hf O O O Hf O O O O O O O Hf O O Hf O O O Hf O Hf Hf Hf Hf O Hf O Hf Hf O Hf O O O O O Hf O O Hf Hf O O Hf Hf O O O O O O O O O Hf Hf O O O Hf O Hf Hf O O O O Ta Ta Y O Ta O O Ta O O O O O O Y O Ta O Ta O O O", "tags": "01010000111000011101111001001111111001100001110001010110001110011110111022211112211121111122122211112122122121122121211221212111121112221121111211111111111111111111111111", "positions_angstrom": [[4.026, 0.804, 6.211], [7.627, 9.115, 13.336], [7.85, 9.579, 5.365], [7.983, 6.576, 9.937], [6.425, 9.243, 6.123], [7.815, 1.216, 8.579], [9.622, 6.257, 6.04], [5.628, 2.714, 8.858], [3.173, 7.156, 13.28], [2.39, 2.724, 10.589], [0.364, 5.748, 11.908], [0.784, 2.546, 5.52], [5.471, 4.987, 5.572], [0.204, 5.222, 5.34], [9.85, 6.064, 7.659], [3.202, 5.74, 14.131], [7.19, 2.538, 9.305], [1.208, 10.03, 12.268], [6.724, 6.075, 7.632], [7.113, 5.495, 9.078], [10.218, 4.396, 9.674], [3.558, 3.802, 10.291], [10.445, 4.346, 11.269], [9.876, 7.841, 5.693], [8.093, 5.905, 5.531], [5.822, 9.096, 17.656], [2.8, 4.302, 5.46], [1.184, 4.244, 7.533], [5.014, 0.186, 12.891], [7.464, 2.613, 13.543], [1.348, 6.341, 9.465], [2.024, 2.094, 9.15], [7.43, 2.265, 10.889], [4.701, 4.039, 9.169], [5.663, 5.206, 9.758], [3.598, 0.368, 7.745], [8.024, 10.09, 8.489], [1.001, 6.915, 10.988], [0.555, 9.005, 15.931], [4.524, 2.376, 6.055], [1.084, 0.961, 5.824], [5.212, 10.276, 5.739], [9.383, 9.387, 5.935], [8.56, 7.912, 10.691], [9.587, 1.545, 12.339], [2.787, 1.49, 11.503], [1.238, 4.073, 5.921], [2.177, 0.593, 8.533], [4.113, 4.438, 7.712], [6.421, 1.494, 18.495], [6.049, 7.687, 5.724], [2.358, 7.302, 11.823], [2.629, 0.649, 5.343], [8.174, 9.306, 9.918], [8.332, 2.568, 12.192], [6.734, 9.429, 7.725], [9.28, 9.691, 7.54], [1.032, 0.646, 7.411], [7.805, 4.008, 8.916], [1.185, 3.35, 11.454], [2.173, 10.061, 9.803], [10.432, 10.447, 5.242], [4.257, 4.004, 6.155], [5.77, 4.724, 12.481], [6.554, 10.17, 12.732], [2.51, 10.406, 11.387], [10.196, 7.91, 10.81], [0.467, 5.274, 8.553], [1.504, 7.728, 15.642], [3.954, 9.874, 11.938], [9.062, 3.996, 12.005], [6.55, 6.152, 6.038], [5.432, 9.846, 23.946], [7.898, 8.427, 22.604], [2.883, 9.97, 24.059], [2.336, 8.176, 14.298], [6.537, 4.226, 18.186], [0.114, 1.241, 22.022], [3.075, 1.446, 15.416], [10.406, 9.998, 24.102], [9.734, 1.424, 23.749], [4.087, 3.103, 14.802], [0.044, 8.321, 21.937], [8.84, 1.422, 18.108], [9.501, 4.761, 23.616], [1.202, 8.374, 18.524], [3.451, 1.144, 19.206], [8.209, 0.564, 20.493], [0.661, 6.357, 15.6], [0.247, 4.734, 22.009], [2.994, 6.628, 23.987], [7.922, 4.575, 22.432], [2.578, 3.409, 18.583], [0.498, 3.086, 23.896], [8.367, 6.453, 24.077], [6.654, 10.032, 22.376], [3.072, 10.332, 16.794], [3.596, 8.674, 19.125], [5.325, 4.951, 21.967], [9.982, 10.394, 16.861], [5.462, 1.371, 22.14], [5.508, 8.073, 19.718], [4.137, 8.31, 23.498], [1.827, 3.082, 22.37], [5.197, 1.702, 20.109], [2.65, 8.337, 22.083], [1.539, 10.033, 22.453], [6.63, 3.244, 20.404], [4.189, 1.124, 23.75], [10.202, 1.103, 19.939], [1.267, 6.581, 20.308], [9.559, 8.102, 23.654], [0.307, 6.513, 23.958], [5.384, 8.309, 21.835], [2.728, 4.875, 22.143], [1.203, 5.02, 18.363], [5.715, 1.814, 24.758], [9.676, 5.676, 16.718], [0.882, 0.798, 18.115], [8.585, 3.033, 24.458], [6.863, 6.402, 22.56], [10.374, 4.687, 19.949], [7.973, 0.943, 23.028], [9.198, 4.206, 18.046], [4.257, 5.011, 23.652], [10.068, 7.9, 19.744], [9.227, 6.208, 20.301], [1.367, 10.271, 20.394], [9.802, 0.95, 15.233], [3.413, 3.088, 23.821], [8.152, 9.583, 17.012], [7.581, 8.418, 19.385], [5.976, 6.592, 18.335], [5.486, 6.84, 23.934], [2.667, 1.219, 22.229], [1.62, 6.537, 22.389], [4.212, 5.154, 15.773], [4.197, 3.515, 19.827], [5.945, 4.366, 24.438], [1.333, 2.973, 20.202], [2.576, 6.753, 18.679], [6.684, 6.373, 20.568], [7.231, 7.607, 17.091], [6.774, 2.88, 23.518], [4.515, 0.131, 14.467], [5.395, 6.814, 15.851], [7.02, 8.484, 14.692], [9.265, 7.177, 17.843], [7.815, 2.985, 18.827], [5.665, 3.303, 13.567], [4.514, 8.821, 15.78], [4.702, 7.651, 13.328], [7.544, 10.27, 18.832], [2.789, 7.405, 16.65], [9.157, 9.581, 13.459], [2.413, 10.123, 18.658], [6.015, 4.525, 15.066], [5.068, 1.77, 12.572], [2.452, 2.652, 16.83], [9.235, 2.989, 20.214], [3.645, 5.028, 17.726], [1.626, 1.253, 14.2], [6.5, 6.407, 13.885], [4.1, 6.351, 19.967], [0.005, 0.445, 13.522], [5.895, 10.169, 20.227], [5.582, 5.048, 19.738], [7.785, 7.881, 12.18], [9.594, 9.785, 19.049], [8.088, 6.188, 15.748]]}, "structure_after_r2SCAN": {"cell_angstrom": [10.5, 10.5, 30.0], "elements": "Si Si O O Si O Si O Si Si O O O O O O Si O O Si O O Si O O O O O Si O O O O Si O O Si Si O O Si O Si Si O O Si Si O O O O O O Si O O O O O O O Si O O Si O Si Si O O Si O O O O O O Hf O Hf O O O Hf O O O O O O O Hf O O Hf O O O Hf O Hf Hf Hf Hf O Hf O Hf Hf O Hf O O O O O Hf O O Hf Hf O O Hf Hf O O O O O O O O O Hf Hf O O O Hf O Hf Hf O O O O Ta Ta Y O Ta O O Ta O O O O O O Y O Ta O Ta O O O", "tags": "01010000111000011101111001001111111001100001110001010110001110011110111022211112211121111122122211112122122121122121211221212111121112221121111211111111111111111111111111", "positions_angstrom": [[4.026, 0.804, 6.211], [7.551, 9.038, 13.234], [7.85, 9.579, 5.365], [8.005, 6.553, 9.897], [6.425, 9.243, 6.123], [7.815, 1.216, 8.579], [9.622, 6.257, 6.04], [5.628, 2.714, 8.858], [3.253, 7.02, 12.991], [2.437, 2.684, 10.62], [0.29, 5.78, 11.859], [0.784, 2.546, 5.52], [5.471, 4.987, 5.572], [0.204, 5.222, 5.34], [9.85, 6.064, 7.659], [3.143, 5.631, 13.87], [7.201, 2.543, 9.284], [1.264, 9.844, 12.242], [6.724, 6.075, 7.632], [7.11, 5.487, 9.063], [10.246, 4.375, 9.689], [3.622, 3.741, 10.324], [10.499, 4.317, 11.284], [9.876, 7.841, 5.693], [8.093, 5.905, 5.531], [5.774, 9.228, 17.304], [2.8, 4.302, 5.46], [1.184, 4.244, 7.533], [5.041, 0.147, 12.581], [7.538, 2.354, 13.463], [1.345, 6.345, 9.409], [2.048, 2.08, 9.176], [7.529, 2.266, 10.845], [4.709, 4.035, 9.163], [5.652, 5.221, 9.726], [3.598, 0.368, 7.745], [8.024, 10.09, 8.489], [0.951, 6.911, 10.905], [0.601, 9.318, 15.224], [4.524, 2.376, 6.055], [1.084, 0.961, 5.824], [5.212, 10.276, 5.739], [9.383, 9.387, 5.935], [8.548, 7.894, 10.637], [9.653, 1.285, 12.166], [2.717, 1.394, 11.516], [1.238, 4.073, 5.921], [2.177, 0.593, 8.533], [4.113, 4.438, 7.712], [6.24, 1.64, 18.032], [6.049, 7.687, 5.724], [2.355, 7.244, 11.629], [2.629, 0.649, 5.343], [8.151, 9.302, 9.914], [8.475, 2.389, 12.142], [6.734, 9.429, 7.725], [9.28, 9.691, 7.54], [1.032, 0.646, 7.411], [7.81, 4.01, 8.89], [1.302, 3.418, 11.48], [2.1, 10.009, 9.74], [10.432, 10.447, 5.242], [4.257, 4.004, 6.155], [6.091, 4.589, 12.211], [6.548, 10.059, 12.513], [2.493, 10.306, 11.303], [10.18, 7.93, 10.732], [0.467, 5.274, 8.553], [1.482, 7.924, 15.19], [3.989, 9.786, 11.684], [9.218, 3.825, 12.104], [6.55, 6.152, 6.038], [5.228, 10.014, 23.514], [7.694, 8.594, 22.172], [2.678, 10.137, 23.627], [2.575, 8.177, 13.998], [6.27, 4.339, 17.716], [-0.088, 1.434, 21.592], [3.122, 1.481, 15.045], [10.201, 10.165, 23.67], [9.53, 1.59, 23.317], [4.073, 3.033, 14.182], [-0.156, 8.48, 21.5], [8.677, 1.578, 17.667], [9.297, 4.928, 23.184], [0.989, 8.684, 18.062], [3.289, 1.364, 18.819], [8.022, 0.792, 20.049], [0.53, 6.641, 15.098], [0.044, 4.911, 21.564], [2.79, 6.795, 23.555], [7.718, 4.742, 22.0], [2.458, 3.572, 18.191], [0.293, 3.254, 23.464], [8.163, 6.62, 23.645], [6.45, 10.199, 21.944], [3.022, 10.458, 16.459], [3.452, 8.859, 18.742], [5.136, 5.094, 21.533], [9.963, 10.465, 16.56], [5.258, 1.538, 21.708], [5.397, 8.237, 19.303], [3.933, 8.477, 23.066], [1.623, 3.25, 21.938], [5.051, 1.867, 19.679], [2.446, 8.504, 21.651], [1.334, 10.2, 22.021], [6.449, 3.42, 19.939], [3.985, 1.29, 23.318], [10.042, 1.35, 19.522], [1.061, 6.769, 19.833], [9.355, 8.269, 23.222], [0.103, 6.68, 23.526], [5.193, 8.484, 21.409], [2.523, 5.042, 21.711], [0.998, 5.17, 17.849], [5.51, 1.981, 24.326], [9.686, 5.81, 16.305], [0.794, 1.086, 17.698], [8.38, 3.2, 24.026], [6.659, 6.569, 22.128], [10.173, 4.866, 19.498], [7.769, 1.11, 22.596], [8.978, 4.397, 17.603], [4.052, 5.178, 23.22], [9.836, 8.096, 19.346], [9.034, 6.381, 19.88], [1.204, 10.476, 19.983], [9.74, 1.089, 15.02], [3.209, 3.254, 23.389], [8.108, 9.68, 16.629], [7.537, 8.598, 19.052], [5.888, 6.774, 17.913], [5.281, 7.006, 23.502], [2.463, 1.386, 21.797], [1.416, 6.704, 21.957], [4.135, 4.899, 15.461], [4.003, 3.688, 19.474], [5.741, 4.533, 24.006], [1.123, 3.156, 19.762], [2.424, 6.965, 18.298], [6.492, 6.52, 20.135], [7.224, 7.728, 16.694], [6.57, 3.047, 23.086], [4.505, 0.135, 14.15], [5.148, 6.676, 15.472], [6.817, 8.454, 14.568], [9.228, 7.327, 17.412], [7.619, 3.148, 18.35], [5.802, 3.163, 13.255], [4.452, 8.788, 15.485], [4.784, 7.399, 12.831], [7.41, 10.448, 18.398], [2.585, 7.648, 16.366], [9.044, 9.508, 13.495], [2.272, 10.304, 18.285], [5.996, 4.359, 14.814], [5.196, 1.687, 12.15], [2.859, 2.996, 16.375], [9.024, 3.189, 19.76], [3.545, 5.255, 17.484], [1.553, 1.31, 14.029], [6.456, 6.27, 13.651], [3.949, 6.593, 19.583], [0.037, 0.242, 13.472], [5.749, 10.339, 19.798], [5.365, 5.225, 19.272], [7.796, 7.795, 12.13], [9.465, 10.024, 18.67], [8.026, 6.243, 15.418]]}, "run_times": ["melt and quench of 2 cells with the learned potential PET-MAD, 64 runs (170 atoms): 2,291 to 6,774 s each on 4 vCPUs (AMD EPYC, Intel Xeon).", "r²SCAN relaxation, 128 runs (170 atoms): 118 to 1,296 s each on 16 vCPUs (AMD EPYC, Intel Xeon).", "HSE06 single point, 4 runs (170 atoms): 442 to 1,157 s each on 16 vCPUs (AMD EPYC)."]}